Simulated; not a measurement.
{"formula": "NaPb2MnBr8", "space_group": "P2/m", "property": "electric field gradients and quadrupole couplings", "method": {"name": "r²SCAN+U+rVV10 (U = 1.7 eV on Mn)", "program": "dft", "known_error": "In our tests on 74 crystals, none a known magnet or with a U, 83 quadrupole couplings lay typically 10% from the measured ones, but small ones can be far off, and in four salts with nearly degenerate d orbitals Fe's Mössbauer splittings were mostly 1.6 to 3 times too large."}, "notes": ["The gradients are for atoms at rest. Vzz is the tensor's principal value of largest size. A coupling is the size of eQVzz/h, for the isotope's tabulated quadrupole moment Q (Stone, IAEA, INDC(NDS)-0833, 2021). A site's number counts its element's sites in the structure's order.", "Spin–orbit coupling is left out, which can move the gradients at and beside Pb. In our tests it moved some heavy elements' by next to nothing, and Bi's in Bi₂Se₃ by over half.", "We haven't compared a gradient at Pb with measurement, so the known error doesn't cover it.", "The gradients are those of the magnetic state, whose order, uneven filling of the orbitals or slight distortion can give a site a gradient or an asymmetry that the structure's symmetry forbids. Where it makes a site's atoms differ, the largest is given. An NQR line leaves out the hyperfine field of that order, which would split it.", "The remaining notes are on the crystal's structure and ground state.", "r²SCAN+U+rVV10 can choose the wrong magnetic order, or give one to a crystal that really has none."], "caution": "Some of these results are doubtful; see the notes after them.", "values": {"sites": {"Na": {"Vzz_1e21_V_per_m2": 0.32, "asymmetry": 0.59, "isotope": "23Na", "quadrupole_coupling_size_MHz": 0.81, "highest_NQR_line_MHz": 0.428}, "Pb": {"Vzz_1e21_V_per_m2": 2.34, "asymmetry": 0.96}, "Mn": {"Vzz_1e21_V_per_m2": 0.96, "asymmetry": 0.33, "isotope": "55Mn", "quadrupole_coupling_size_MHz": 7.69, "highest_NQR_line_MHz": 2.26}, "Br1": {"Vzz_1e21_V_per_m2": -19.0, "asymmetry": 0.42, "Vzz_axis": "at 72° to its shortest bond (to Na)", "isotope": "79Br", "quadrupole_coupling_size_MHz": 142, "highest_NQR_line_MHz": 73.1}, "Br2": {"Vzz_1e21_V_per_m2": -24.1, "asymmetry": 0.87, "Vzz_axis": "at 80° to its shortest bond (to Mn)", "isotope": "79Br", "quadrupole_coupling_size_MHz": 180, "highest_NQR_line_MHz": 101}, "Br3": {"Vzz_1e21_V_per_m2": 28.6, "asymmetry": 0.49, "Vzz_axis": "at 24° to its shortest bond (to Mn)", "isotope": "79Br", "quadrupole_coupling_size_MHz": 214, "highest_NQR_line_MHz": 111}}}, "structure": {"cell": {"a": 6.479, "b": 8.562, "c": 6.829, "beta": 91.44}, "sites": [["Na", "1a", 0, 0, 0], ["Pb", "2l", 0.5, 0.2544, 0.5], ["Mn", "1b", 0, 0.5, 0], ["Br", "2m", 0.2537, 0, 0.6573], ["Br", "2n", 0.2284, 0.5, 0.6786], ["Br", "4o", 0.2323, 0.2749, 0.1442]], "relaxed_in": "r²SCAN+U+rVV10 (U = 1.7 eV on Mn)", "starting_structure": "a calculated one from the Alexandria database"}, "ground_state": {"method": "r²SCAN+U+rVV10", "program": "dft", "energy_above_hull_meV_per_atom": 76, "magnetic_order": "ferromagnetic", "kind_of_order_is_decided_in_this_method": false}, "notes_on_the_results": {"notes": ["By Löwdin's projections, Br1's p orbital along the axis of Vzz holds 1.94 electrons, and the two across it 1.74 each on average; Br2's p orbital along the axis of Vzz holds 1.94 electrons, and the two across it 1.74 each on average; Br3's p orbital along the axis of Vzz holds 1.66 electrons, and the two across it 1.91 each on average. These counts move charge from anions to cations, so they compare only between sites with like neighbours, and to about 0.03 electron. In our tests such counts followed large changes of a gradient, but not always those of about 10%.", "At Na, Pb and Mn, a coarser mesh of k-points may change the gradient by up to a quarter, or by 0.04 × 10²¹ V/m² where it is small.", "Where the asymmetry is near 1, Vzz's sign and axis say little.", "The remaining notes are on the crystal's structure and ground state.", "The magnetic order is undecided, since the lowest states are too close to rank with confidence.", "The electrons with a U may settle in several states, and this is the lowest that a search found in this cell.", "The ground state's Fermi level lies about 0.5 eV below a gap of about 2.9 eV, with 1 hole between them for every 12 atoms.", "The crystal comes out as a metal with its U, which suits insulators: a U favours moments, and an order of charges or orbitals that would open a gap can be missed."]}, "run_times": {"this_property": ["r²SCAN+U+rVV10 single point with electric field gradients, 2 runs (12 atoms, spin-polarised): 96 s (240 k-points) and 2.5 min (490 k-points) on 16 vCPUs (Intel Xeon).", "r²SCAN+U+rVV10 single point (12 atoms, 240 k-points, spin-polarised): 53 s on 16 vCPUs (Intel Xeon).", "Together these used 80 vCPU-minutes."]}}